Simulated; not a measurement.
{"formula": "Rb4GeO4", "space_group": "P2_1/c", "property": "orbital make-up of the electronic states", "method": {"name": "r²SCAN, with Löwdin's projections of the states", "program": "our DFT code", "known_error": "In our tests on 61 crystals, our DFT code and VASP agreed within 0.05 eV on a centre and 1 point on a share nine times in ten, but another choice of orbitals often changes a share by 10 to 60% of itself, and typically moves a centre by 0.1 eV, or by 0.3 for an early metal's d and 0.7 for a metal's p."}, "notes": ["Our DFT code projects the states on free atoms' orbitals, made orthogonal by Löwdin's method, and our own script averages over energy, so counts and shares are approximate.", "A shell's centre is the mean energy of the middle 80% of its filled states, over all its element's atoms, and its marks are the means around their 10% and 90% points. Its count includes its share of the bonds, so a formally empty shell has one too.", "What a shell has below the lowest energy that is counted, as in the 2s bands of N, O and F, is left out, so its count can be short.", "Energies are from the valence-band top, and states are counted down to −12 eV, or −17 for Rb 4p and Ge 4s. A shell may have gaps between its marks, so its centre is a mean and needn't be a level. Weight in a distant band can pull a mark far out, and the centre too.", "The shares of the highest filled and the lowest empty state are means over any states that are degenerate with them. Those within 0.3 eV can differ, since a flatter band nearby can outweigh that state.", "These states are calculated without spin–orbit coupling, which would split Rb 4p.", "The remaining notes are on the crystal's structure and ground state.", "The gap in r²SCAN is typically 20 to 30% too narrow, by our tests."], "caution": "Some of these results are doubtful; see the notes after them.", "values": {"filled_shells": {"Rb 4p": {"electrons_per_atom": 6.0, "centre_eV": -10.02, "lower_mark_eV": -10.6, "upper_mark_eV": -9.6}, "Ge 4s": {"electrons_per_atom": 0.6, "centre_eV": -5.52, "lower_mark_eV": -5.8, "upper_mark_eV": -5.5}, "Ge 4p": {"electrons_per_atom": 1.0, "centre_eV": -2.67, "lower_mark_eV": -3.5, "upper_mark_eV": -2.4}, "O 2p": {"electrons_per_atom": 5.2, "centre_eV": -1.11, "lower_mark_eV": -3.5, "upper_mark_eV": -0.2}}, "shares_within_0.3_eV_of_the_valence_band_top_percent": {"O 2p": 96, "the rest": 4}, "shares_within_0.3_eV_of_the_conduction_band_bottom_percent": {"O 2p": 4, "Ge 4s": 1, "the rest": 95}, "shares_of_the_highest_filled_state_percent": {"O 2p": 97, "the rest": 3}, "shares_of_the_lowest_empty_state_percent": {"O 2p": 2, "Ge 4s": 1, "the rest": 98}}, "structure": {"cell": {"a": 11.042, "b": 6.768, "c": 10.847, "beta": 112.43}, "sites": [["Rb", "4e", 0.0698, 0.082, 0.2074], ["Rb", "4e", 0.1545, 0.6167, 0.0735], ["Rb", "4e", 0.3755, 0.6752, 0.8924], ["Rb", "4e", 0.4163, 0.1818, 0.7864], ["Ge", "4e", 0.2389, 0.1252, 0.986], ["O", "4e", 0.0876, 0.2268, 0.9755], ["O", "4e", 0.2105, 0.5086, 0.3365], ["O", "4e", 0.311, 0.5302, 0.6287], ["O", "4e", 0.3485, 0.1739, 0.5004]], "relaxed_in": "r²SCAN", "starting_structure": "a measured one from the Crystallography Open Database"}, "ground_state": {"method": "r²SCAN", "program": "our DFT code", "energy_above_hull_meV_per_atom": 0, "magnetic_order": "none"}, "notes_on_the_results": {"notes": ["The highest energy at which Rb 4p holds most of the states is −9.50 eV, and the next band begins 3.90 eV above that.", "The rest of the states lies in shells that aren't named, such as most elements' outer s, or in no orbital, as between the atoms. At the conduction-band bottom it is so large that the named shells are a poor description. Most metals' empty p shells aren't projected on, so their neighbours' counts and shares take in part of that weight."]}, "run_times": {"this_property": ["Our DFT code, r²SCAN single point with density of states (36 atoms, 36 k-points, 288-point k-mesh for the density of states): 2.6 min on 16 vCPUs (AMD EPYC)."]}}